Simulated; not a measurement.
{"fragment": "SiBr3Cl", "formula": "SiBr3Cl", "face": "ZrSi₂(021)", "about": "Part of a network of reactions for the thermal atomic layer deposition of ZrSi2 on itself. The slab was cut from the crystal at rev-vdW-DF2's lattice (a = 3.698, b = 14.789, c = 3.674 Å), and is 8.9 Å thick, with its lowest 56% of atoms held and Si outermost. In rev-vdW-DF2 it had the lowest surface energy, by only 2.8%, of 36 endings of 9 low-index faces that aren't polar, each in its smallest cell, at chemical potentials midway between those of the film's equilibria with its two neighbouring solids. In rev-vdW-DF2's tests of this slab with Cl, CO and an adatom, a finer k-mesh than the energies' moved an energy of adsorption by up to 0.02 eV (1.3%), a wider cell (where the site was the same) by 0.03 eV (2.3%), and more held layers by 0.10 eV (7.1%), where the percentages are of those energies' mean size. By rev-vdW-DF2's static energies this ending would take up more Si even at the film's Si-poor limit, so a lone fragment here binds to a face that would probably be partly covered.", "method": "Plane-wave PAW DFT. rev-vdW-DF2 made the structures and vibrations, from starts that learned potentials proposed, and r²SCAN+rVV10, optB88-vdW and RPBE are single points on those structures. optB88-vdW is close kin to rev-vdW-DF2, so their agreement shows little, and RPBE has no dispersion, so it binds large fragments too weakly. A star marks what is adsorbed. Each fragment is alone in its cell on a clean face, where a film that grows is crowded and rough. Energies are electronic, with no zero-point energy unless they say so. The slab is Zr18Si36, with its lowest 30 atoms held, in a cell of 0.92 nm² by 27.5 Å, with a dipole correction. Its k-mesh is 2×2 shifted for structures and 3×3 for energies, which are extrapolated from a Gaussian smearing of 0.2 eV. Each energy had a search for lower electronic states. rev-vdW-DF2's also tested for a magnet, and the other methods have spin only where it found one. Free molecules and solids were relaxed in rev-vdW-DF2 too, in cells and meshes of their own, and each method has one cutoff for them and the slab. Atoms count as bonded within 1.22 times the sum of their covalent radii plus 0.1 Å, and hollows of different stacking aren't told apart. Wavenumbers are with the slab held still, so by the reduced mass the stretch of a bond to one of its atoms is too low, by up to about half where that atom is much the lighter.", "search": "The learned potential PET-MAD relaxed 112 starts, which were made by bringing the free molecule down onto the face, so a form that lies behind a barrier isn't among them. It then tried 96 changes to the lowest. Another learned potential relaxed 144 more starts. DFT relaxed 5 of the proposed structures.", "known_errors": ["Against 9 binding energies of H, O and small molecules on Ru, Rh and Ir, derived from measurements, the mean absolute error was 0.33 eV (29% of the mean size) in rev-vdW-DF2, 0.49 (43%) in r²SCAN+rVV10, 0.33 (29%) in optB88-vdW and 0.29 (25%) in RPBE. In rev-vdW-DF2, all of them were too strong. RPBE's error is mostly that of NH₃ and two alkanes, which it binds too weakly or not at all. In rev-vdW-DF2, 7 differences between them of over 0.2 eV (0.61 on average) were 25% off, and 100% had the right sign. So rev-vdW-DF2 missed our pass mark (0.2 eV and 25%, with differences under 50% off and 85% right in sign). Trends between faces are barely tested. No measured case had a halogen, a precursor or a large ligand, or was on Mo or a compound.", "A random 75 early fragments were searched again, about three times as hard and from another seed. In rev-vdW-DF2 that found a state over 0.1 eV lower (3% of a mean formation energy) in 6 of them, by at most 0.8 eV. The larger ones among them had had about 50 to 65 starts on PET-MAD, where later ones have 112."], "adsorption_energy_eV": {"reaction": "SiBr3Cl(g) → SiBr3Cl*", "rev-vdW-DF2": -0.48, "r²SCAN+rVV10": -0.49, "optB88-vdW": -0.6, "RPBE": 0.35, "range": "0.95 eV, 198% of their mean size (0.12 eV without RPBE)", "signs": "differ, but only by RPBE's"}, "formation_energy_eV": {"reaction": "HCl(g) + SiH4(g) + 3 HBr(g) → SiBr3Cl* + 4 H2(g)", "rev-vdW-DF2": -3.51, "r²SCAN+rVV10": -3.66, "optB88-vdW": -3.72, "RPBE": -2.3, "range": "1.42 eV, 43% of their mean size (0.21 eV without RPBE)", "signs": "agree"}, "desorption": {"about": "Whole, by detailed balance with an ideal gas, assuming that every collision sticks with no barrier, on 15 sites a nm². It may react sooner. The adsorbate's atoms vibrate harmonically on a rigid slab, with imaginary modes and those under 50 cm⁻¹ raised to that, which understates the entropy of what is loosely bound.", "°C": [200, 300, 400], "rev-vdW-DF2_zero_point_change_on_adsorbing_eV": 0.01, "free_energy_of_adsorption_at_10_Pa_eV": {"rev-vdW-DF2": [0.82, 1.08, 1.34], "r²SCAN+rVV10": [0.82, 1.08, 1.33], "optB88-vdW": [0.71, 0.97, 1.22]}, "log10_rate_constant_per_s": {"rev-vdW-DF2": [12.4, 13.1, 13.6], "r²SCAN+rVV10": [12.4, 13.1, 13.5], "optB88-vdW": [11.2, 12.1, 12.7], "range": [1.2, 1.0, 0.9]}, "unbound_at_this_structure_or_too_weakly_bound_for_a_rate_in": ["RPBE"]}, "in_rev-vdW-DF2": {"bonded": "no bond to the slab", "bonds_to_the_slab_Å": "none, and the nearest contact is 3.72 Å", "own_bonds_Å": {"Cl1–Si2": 2.04, "Si2–Br3": 2.22, "Si2–Br4": 2.21, "Si2–Br5": 2.22}, "bader_charge_e": -0.06, "bader_charges_e": {"Cl1": -0.71, "Si2": 2.57, "Br3": -0.64, "Br4": -0.63, "Br5": -0.64}, "work_function_eV": {"clean": 4.95, "with_it": 4.65}, "largest_move_of_a_slab_atom_Å": 0.05, "wavenumbers_cm-1": "10 16 22 23 28 34 92 92 143 146 146 258 447 458 561", "structure_Å": "Cl1 0.00 0.00 5.53; Si2 0.19 -0.12 3.50; Br3 -1.63 -1.08 2.67; Br4 1.97 -1.32 3.00; Br5 0.39 1.94 2.68"}, "run_times": ["a search for a fragment's poses with the learned potential PET-MAD (59 atoms): 373 s on 16 vCPUs (Intel Xeon).", "relaxations with a learned potential, and not DFT (59 atoms): 14 s on one shared H100.", "rev-vdW-DF2 relaxation of a slab, 6 runs (54 to 59 atoms): 18 to 165 s each on 16 vCPUs (AMD EPYC, Intel Xeon).", "rev-vdW-DF2 single point on a slab, with a search for lower electronic states, 3 runs (54 to 59 atoms): 10 to 330 s each on 16 vCPUs (AMD EPYC, Intel Xeon).", "r²SCAN+rVV10 single point on a slab, with a search for lower electronic states, 2 runs (54 to 59 atoms): 80 to 227 s each on 16 vCPUs (Intel Xeon).", "optB88-vdW single point on a slab, with a search for lower electronic states, 2 runs (54 to 59 atoms): 23 to 75 s each on 16 vCPUs (AMD EPYC, Intel Xeon).", "RPBE single point on a slab, with a search for lower electronic states, 2 runs (54 to 59 atoms): 31 to 42 s each on 16 vCPUs (Intel Xeon).", "rev-vdW-DF2 force constants of an adsorbate by finite differences in the DFT code (59 atoms): 327 s on 16 vCPUs (AMD EPYC)."]}